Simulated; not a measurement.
{"series": "GaN with n Li on cation sites and n Ta on cation sites, in a cell of 48 formula units, stress-free", "what_changes": "the number n", "about": "These values are gathered from the members' own records, and the series may have further members that aren't given here. A pair of members is compared in the methods that have both. The methods disagree on it if two put it in opposite orders, each by more than any stated margin, and it's otherwise too close to tell if one is within that margin. Signs are counted likewise. A percentage is null where the mean size is within the margin. Agreement between methods doesn't show that they're right.", "quantities": [{"quantity": "the rock salt phase's energy over the wurtzite phase's, in meV per formula unit", "methods_and_checks": ["DFT, from structures that the learned potential PET-MAD proposed. Each semilocal functional has its own relaxations, and any other method is a single point on those of r²SCAN+rVV10. Rock salt's cations are always quasi-random. The nearest checks against measurements follow, for r²SCAN+rVV10. The dopant's share past which rock salt is lower than wurtzite, against where it first appears in films: 33% off on 4 values (mark 25%). This missed our marks. It's 49% against 35 to 40% in AlScN, 37% against 58% in ZnMgO, and 19% against 30% in AlCrN."], "members": [{"member": "n = 0 (Ga48N48)", "r²SCAN+rVV10": 891.3, "r²SCAN": 947.1, "PBEsol": 860.5, "LDA": 880.6, "HSE06": 955.1, "RPA@r²SCAN": 882.7}, {"member": "n = 2 (Ga44Li2Ta2N48)", "r²SCAN+rVV10": 736.8, "r²SCAN": 791.5, "PBEsol": 704.7, "LDA": 717.9, "HSE06": 796.6}, {"member": "n = 4 (Ga40Li4Ta4N48)", "r²SCAN+rVV10": 534.2, "r²SCAN": 588.5, "PBEsol": 506.5, "LDA": 511.6, "HSE06": 590.3}, {"member": "n = 6 (Ga36Li6Ta6N48)", "r²SCAN+rVV10": 372.5, "r²SCAN": 424.1, "PBEsol": 349.3, "LDA": 349.6, "HSE06": 422.0}, {"member": "n = 8 (Ga32Li8Ta8N48)", "r²SCAN+rVV10": 262.1, "r²SCAN": 313.7, "PBEsol": 240.4, "LDA": 234.6, "HSE06": 307.3}], "agreement": {"margin": 2.0, "all methods": {"on_each_member's_sign": {"agree": 5, "disagree": 0}, "on_each_pair's_order": {"agree": 10, "disagree": 0}}, "r²SCAN against r²SCAN+rVV10": {"on_each_member's_sign": {"agree": 5, "disagree": 0}, "on_each_pair's_order": {"agree": 10, "disagree": 0}, "mean_difference": 53.6, "mean_absolute_difference_as_percent_of_the_mean_size": 9.6, "mean_absolute_difference_in_changes_between_members_as_percent_of_their_mean_size": 0.7}, "PBEsol against r²SCAN+rVV10": {"on_each_member's_sign": {"agree": 5, "disagree": 0}, "on_each_pair's_order": {"agree": 10, "disagree": 0}, "mean_difference": -27.1, "mean_absolute_difference_as_percent_of_the_mean_size": 4.8, "mean_absolute_difference_in_changes_between_members_as_percent_of_their_mean_size": 1.8}, "LDA against r²SCAN+rVV10": {"on_each_member's_sign": {"agree": 5, "disagree": 0}, "on_each_pair's_order": {"agree": 10, "disagree": 0}, "mean_difference": -20.5, "mean_absolute_difference_as_percent_of_the_mean_size": 3.7, "mean_absolute_difference_in_changes_between_members_as_percent_of_their_mean_size": 2.3}, "HSE06 against r²SCAN+rVV10": {"on_each_member's_sign": {"agree": 5, "disagree": 0}, "on_each_pair's_order": {"agree": 10, "disagree": 0}, "mean_difference": 54.9, "mean_absolute_difference_as_percent_of_the_mean_size": 9.8, "mean_absolute_difference_in_changes_between_members_as_percent_of_their_mean_size": 2.9}}}, {"quantity": "the wurtzite phase's gap, in eV", "methods_and_checks": ["DFT, from structures that the learned potential PET-MAD proposed. Each semilocal functional has its own relaxations, and any other method is a single point on those of r²SCAN+rVV10. The gap counts a defect's level. The nearest checks against measurements follow. The HSE06 gap, against AlScN, AlBN, AlYN and ZnMgO films: 12% off on 13 values (mark 10%); the changes are 39% off; 7 of 8 go the right way. This missed our marks."], "members": [{"member": "n = 0 (Ga48N48)", "r²SCAN+rVV10": 2.37, "r²SCAN": 2.36, "PBEsol": 1.89, "LDA": 2.13, "HSE06": 3.26, "G₀W₀@r²SCAN": 3.6}, {"member": "n = 2 (Ga44Li2Ta2N48)", "r²SCAN+rVV10": 2.14, "r²SCAN": 2.13, "PBEsol": 1.67, "LDA": 1.89, "HSE06": 3.02}, {"member": "n = 4 (Ga40Li4Ta4N48)", "r²SCAN+rVV10": 1.39, "r²SCAN": 1.42, "PBEsol": 1.11, "LDA": 1.04, "HSE06": 2.13}, {"member": "n = 6 (Ga36Li6Ta6N48)", "r²SCAN+rVV10": 0.75, "r²SCAN": 0.77, "PBEsol": 0.52, "LDA": 0.45, "HSE06": 1.46}, {"member": "n = 8 (Ga32Li8Ta8N48)", "r²SCAN+rVV10": 0.67, "r²SCAN": 0.67, "PBEsol": 0.46, "LDA": 0.42, "HSE06": 1.35}], "agreement": {"margin": 0.03, "all methods": {"on_each_member's_sign": {"agree": 5, "disagree": 0}, "on_each_pair's_order": {"agree": 9, "disagree": 0, "too_close_to_tell": 1}}, "r²SCAN against r²SCAN+rVV10": {"on_each_member's_sign": {"agree": 5, "disagree": 0}, "on_each_pair's_order": {"agree": 10, "disagree": 0}, "mean_difference": 0.006, "mean_absolute_difference_as_percent_of_the_mean_size": 1.0, "mean_absolute_difference_in_changes_between_members_as_percent_of_their_mean_size": 2.3}, "PBEsol against r²SCAN+rVV10": {"on_each_member's_sign": {"agree": 5, "disagree": 0}, "on_each_pair's_order": {"agree": 10, "disagree": 0}, "mean_difference": -0.334, "mean_absolute_difference_as_percent_of_the_mean_size": 22.8, "mean_absolute_difference_in_changes_between_members_as_percent_of_their_mean_size": 16.3}, "LDA against r²SCAN+rVV10": {"on_each_member's_sign": {"agree": 5, "disagree": 0}, "on_each_pair's_order": {"agree": 9, "disagree": 0, "too_close_to_tell": 1}, "mean_difference": -0.278, "mean_absolute_difference_as_percent_of_the_mean_size": 19.0, "mean_absolute_difference_in_changes_between_members_as_percent_of_their_mean_size": 5.6}, "HSE06 against r²SCAN+rVV10": {"on_each_member's_sign": {"agree": 5, "disagree": 0}, "on_each_pair's_order": {"agree": 10, "disagree": 0}, "mean_difference": 0.78, "mean_absolute_difference_as_percent_of_the_mean_size": 53.3, "mean_absolute_difference_in_changes_between_members_as_percent_of_their_mean_size": 12.3}}}, {"quantity": "the barrier to uniform reversal by the layered hexagonal structure, in meV per formula unit", "methods_and_checks": ["DFT, from structures that the learned potential PET-MAD proposed. Each semilocal functional has its own relaxations, and any other method is a single point on those of r²SCAN+rVV10. A barrier is its top over the starting state, so it leaves out the larger climb from any lower structure on the way. Barriers have no measured values. The nearest checks against measurements follow, for r²SCAN+rVV10. The steepest slope of a uniform reversal's energy against its polarisation, in stress-free cells, against alloy films' coercive fields: 4.0 times as large on 9 values (mark 50%). This missed our marks. In clamped AlScN it's 6 times. Films switch by nuclei and moving walls. That slope's relative changes, against those of coercive fields: the changes are 39% off; 12 of 14 go the right way. This met our marks."], "members": [{"member": "n = 0 (Ga48N48)", "r²SCAN+rVV10": 490.2, "r²SCAN": 495.4, "PBEsol": 468.1, "LDA": 487.0, "HSE06": 489.7, "RPA@r²SCAN": 488.3}, {"member": "n = 2 (Ga44Li2Ta2N48)", "r²SCAN+rVV10": 384.8, "r²SCAN": 391.3, "PBEsol": 365.0, "LDA": 377.8, "HSE06": 385.7}, {"member": "n = 4 (Ga40Li4Ta4N48)", "r²SCAN+rVV10": 269.9, "r²SCAN": 278.3, "PBEsol": 254.3, "LDA": 261.1, "HSE06": 273.0}, {"member": "n = 6 (Ga36Li6Ta6N48)", "r²SCAN+rVV10": 208.7, "r²SCAN": 215.9, "PBEsol": 195.1, "LDA": 201.2, "HSE06": 211.0}, {"member": "n = 8 (Ga32Li8Ta8N48)", "r²SCAN+rVV10": 173.0, "r²SCAN": 182.7, "PBEsol": 159.2, "LDA": 159.9, "HSE06": 176.8}], "agreement": {"margin": 2.0, "all methods": {"on_each_member's_sign": {"agree": 5, "disagree": 0}, "on_each_pair's_order": {"agree": 10, "disagree": 0}}, "r²SCAN against r²SCAN+rVV10": {"on_each_member's_sign": {"agree": 5, "disagree": 0}, "on_each_pair's_order": {"agree": 10, "disagree": 0}, "mean_difference": 7.4, "mean_absolute_difference_as_percent_of_the_mean_size": 2.4, "mean_absolute_difference_in_changes_between_members_as_percent_of_their_mean_size": 1.3}, "PBEsol against r²SCAN+rVV10": {"on_each_member's_sign": {"agree": 5, "disagree": 0}, "on_each_pair's_order": {"agree": 10, "disagree": 0}, "mean_difference": -17.0, "mean_absolute_difference_as_percent_of_the_mean_size": 5.6, "mean_absolute_difference_in_changes_between_members_as_percent_of_their_mean_size": 2.8}, "LDA against r²SCAN+rVV10": {"on_each_member's_sign": {"agree": 5, "disagree": 0}, "on_each_pair's_order": {"agree": 10, "disagree": 0}, "mean_difference": -7.92, "mean_absolute_difference_as_percent_of_the_mean_size": 2.6, "mean_absolute_difference_in_changes_between_members_as_percent_of_their_mean_size": 2.7}, "HSE06 against r²SCAN+rVV10": {"on_each_member's_sign": {"agree": 5, "disagree": 0}, "on_each_pair's_order": {"agree": 10, "disagree": 0}, "mean_difference": 1.92, "mean_absolute_difference_as_percent_of_the_mean_size": 0.7, "mean_absolute_difference_in_changes_between_members_as_percent_of_their_mean_size": 1.3}}}, {"quantity": "the barrier on the lowest free path found, in meV per formula unit", "methods_and_checks": ["DFT, from structures that the learned potential PET-MAD proposed. Each semilocal functional has its own relaxations, and any other method is a single point on those of r²SCAN+rVV10. A barrier is its top over the starting state, so it leaves out the larger climb from any lower structure on the way. On a free path the rows of atoms needn't reverse in step, so its barrier depends on the cell's size. The main method is r²SCAN+rVV10. The other methods have only the saddle that is highest in the main one. Barriers have no measured values. The nearest checks against measurements follow, for r²SCAN+rVV10. The steepest slope of a uniform reversal's energy against its polarisation, in stress-free cells, against alloy films' coercive fields: 4.0 times as large on 9 values (mark 50%). This missed our marks. In clamped AlScN it's 6 times. Films switch by nuclei and moving walls. That slope's relative changes, against those of coercive fields: the changes are 39% off; 12 of 14 go the right way. This met our marks."], "members": [{"member": "n = 0 (Ga48N48)", "r²SCAN+rVV10": 126.2, "r²SCAN": 120.0, "PBEsol": 118.5, "LDA": 126.6, "HSE06": 116.4}, {"member": "n = 2 (Ga44Li2Ta2N48)", "r²SCAN+rVV10": 106.2, "r²SCAN": 99.7, "PBEsol": 99.2, "LDA": 106.5, "HSE06": 95.5}, {"member": "n = 4 (Ga40Li4Ta4N48)", "r²SCAN+rVV10": 83.2, "r²SCAN": 78.4, "PBEsol": 79.1, "LDA": 84.4, "HSE06": 75.3}, {"member": "n = 6 (Ga36Li6Ta6N48)", "r²SCAN+rVV10": 64.8, "r²SCAN": 59.9, "PBEsol": 60.5, "LDA": 66.3, "HSE06": 57.5}, {"member": "n = 8 (Ga32Li8Ta8N48)", "r²SCAN+rVV10": 66.5, "r²SCAN": 62.4, "PBEsol": 63.0, "LDA": 68.2, "HSE06": 61.1}], "agreement": {"margin": 2.0, "all methods": {"on_each_member's_sign": {"agree": 5, "disagree": 0}, "on_each_pair's_order": {"agree": 9, "disagree": 0, "too_close_to_tell": 1}}, "r²SCAN against r²SCAN+rVV10": {"on_each_member's_sign": {"agree": 5, "disagree": 0}, "on_each_pair's_order": {"agree": 9, "disagree": 0, "too_close_to_tell": 1}, "mean_difference": -5.3, "mean_absolute_difference_as_percent_of_the_mean_size": 5.9, "mean_absolute_difference_in_changes_between_members_as_percent_of_their_mean_size": 3.8}, "PBEsol against r²SCAN+rVV10": {"on_each_member's_sign": {"agree": 5, "disagree": 0}, "on_each_pair's_order": {"agree": 9, "disagree": 0, "too_close_to_tell": 1}, "mean_difference": -5.32, "mean_absolute_difference_as_percent_of_the_mean_size": 6.0, "mean_absolute_difference_in_changes_between_members_as_percent_of_their_mean_size": 7.0}, "LDA against r²SCAN+rVV10": {"on_each_member's_sign": {"agree": 5, "disagree": 0}, "on_each_pair's_order": {"agree": 9, "disagree": 0, "too_close_to_tell": 1}, "mean_difference": 1.02, "mean_absolute_difference_as_percent_of_the_mean_size": 1.1, "mean_absolute_difference_in_changes_between_members_as_percent_of_their_mean_size": 2.4}, "HSE06 against r²SCAN+rVV10": {"on_each_member's_sign": {"agree": 5, "disagree": 0}, "on_each_pair's_order": {"agree": 9, "disagree": 0, "too_close_to_tell": 1}, "mean_difference": -8.22, "mean_absolute_difference_as_percent_of_the_mean_size": 9.2, "mean_absolute_difference_in_changes_between_members_as_percent_of_their_mean_size": 8.1}}}, {"quantity": "the polarisation that reverses by the layered hexagonal structure, in μC/cm²", "methods_and_checks": ["DFT, from structures that the learned potential PET-MAD proposed. Each semilocal functional has its own relaxations, and any other method is a single point on those of r²SCAN+rVV10. The nearest checks against measurements follow, for r²SCAN+rVV10. The polarisation, against the remanent one of AlScN, AlBN, AlYN, AlGdN, GaScN and ZnMgO films: 7% off on 15 values (mark 10%); the changes are 37% off; 6 of 6 go the right way. This met our marks."], "members": [{"member": "n = 0 (Ga48N48)", "r²SCAN+rVV10": 134.2, "r²SCAN": 133.5, "PBEsol": 133.7, "LDA": 136.6}, {"member": "n = 2 (Ga44Li2Ta2N48)", "r²SCAN+rVV10": 132.2, "r²SCAN": 131.6, "PBEsol": 131.8, "LDA": 134.5}, {"member": "n = 4 (Ga40Li4Ta4N48)", "r²SCAN+rVV10": 122.5, "r²SCAN": 122.0, "PBEsol": 122.2, "LDA": 124.6}, {"member": "n = 6 (Ga36Li6Ta6N48)", "r²SCAN+rVV10": 115.7, "r²SCAN": 115.0, "PBEsol": 115.1, "LDA": 117.7}, {"member": "n = 8 (Ga32Li8Ta8N48)", "r²SCAN+rVV10": 116.3, "r²SCAN": 115.9, "PBEsol": 115.9}], "agreement": {"margin": 0.3, "all methods": {"on_each_member's_sign": {"agree": 5, "disagree": 0}, "on_each_pair's_order": {"agree": 10, "disagree": 0}}, "r²SCAN against r²SCAN+rVV10": {"on_each_member's_sign": {"agree": 5, "disagree": 0}, "on_each_pair's_order": {"agree": 10, "disagree": 0}, "mean_difference": -0.58, "mean_absolute_difference_as_percent_of_the_mean_size": 0.5, "mean_absolute_difference_in_changes_between_members_as_percent_of_their_mean_size": 1.5}, "PBEsol against r²SCAN+rVV10": {"on_each_member's_sign": {"agree": 5, "disagree": 0}, "on_each_pair's_order": {"agree": 10, "disagree": 0}, "mean_difference": -0.44, "mean_absolute_difference_as_percent_of_the_mean_size": 0.4, "mean_absolute_difference_in_changes_between_members_as_percent_of_their_mean_size": 1.3}, "LDA against r²SCAN+rVV10": {"on_each_member's_sign": {"agree": 4, "disagree": 0}, "on_each_pair's_order": {"agree": 6, "disagree": 0}, "mean_difference": 2.2, "mean_absolute_difference_as_percent_of_the_mean_size": 1.7, "mean_absolute_difference_in_changes_between_members_as_percent_of_their_mean_size": 2.1}}}]}